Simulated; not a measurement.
{"formula": "Ba2Nb2O7", "space_group": "Cmc2_1", "property": "point defect", "of": {"defect": "W on Nb's site", "site": ["Nb", "4a", 0, 0.3364, 0.451]}, "method": {"name": "HSE06 supercell at one k-point, with the atoms held where r²SCAN left them after a search in PBEsol, and corrected for its size", "program": "VASP 6.6.1, with our DFT code for the band gap and the permittivities, and pydefect 0.10.1 for the correction"}, "notes": ["VASP then ran HSE06 on four of the defect's structures and on the perfect cell, with the atoms held. Those are the states that were stable in r²SCAN or might become so, with any other spin that lay lowest in PBEsol but that neither of the two could hold, and the hybrid hasn't tested any other charge. The valence-band top is the perfect cell's highest level, moved by r²SCAN's step from its k-point to the true top, and the gap of 4.3 eV is HSE06's by our DFT code.", "Each charge's spin was chosen at a k-point that splits degenerate levels, and in PBEsol unless another came close there, so a higher one may be the true one. Only the nearest neighbours are listed, so longer bonds may be left out.", "The remaining notes are on the crystal's structure and ground state.", "In a wide-gap oxide of Ti, V, Nb, Ta, Mo or W, the gap in r²SCAN is typically 0 to 15% below the measured edge of absorption, by our tests."], "caution": "Some of these results are doubtful; see the notes after them.", "structure": {"cell": {"a": 4.018, "b": 27.277, "c": 6.019}, "sites": [["Ba", "4a", 0, 0.0514, 0], ["Ba", "4a", 0, 0.2008, 0.4276], ["Nb", "4a", 0, 0.3364, 0.451], ["Nb", "4a", 0, 0.4389, 0.9934], ["O", "4a", 0, 0.0531, 0.5242], ["O", "4a", 0, 0.1527, 0.9833], ["O", "4a", 0, 0.2873, 0.6632], ["O", "4a", 0, 0.2968, 0.2116], ["O", "4a", 0, 0.3906, 0.7828], ["O", "4a", 0, 0.403, 0.2788], ["O", "4a", 0, 0.4941, 0.7899]], "relaxed_in": "r²SCAN", "starting_structure": "a guess, made by putting other elements into another crystal's structure, and relaxing or resizing it with learned potentials"}, "values": {"host_band_gap_eV": 4.26, "stable_charges": [1, 0, -1], "further_charges_may_be_stable": true, "transition_levels": [{"charges": "+1/0", "above_valence_band_eV": 3.88, "below_conduction_band_eV": 0.38}, {"charges": "0/-1", "above_valence_band_eV": 3.93, "below_conduction_band_eV": 0.33}]}, "ground_state": {"method": "r²SCAN", "program": "our DFT code", "energy_above_hull_meV_per_atom": 10, "magnetic_order": "none"}, "notes_on_the_results": {"notes": ["Charges from +1 to −3 were calculated, in a supercell of 88 atoms whose images lie 10.0 Å apart. There, at one mean-value k-point, away from Γ, VASP relaxed 20 defect structures with PBEsol, and then, with r²SCAN, the best at each charge that the defect held. A relaxation stops, often at its first step in the second functional, once it is predicted to gain under 4 meV more in the first or 8 meV in the second, and that gain is counted. One that runs out of steps may have up to 50 meV left. The size correction (after Kumagai and Oba) uses a static permittivity of 25 to 195 by axis. Of two sites it is on the one that is lowest at a charge of +1, by 0.22 eV in PBEsol. Its other charges were started only there, and on another site its levels may differ.", "As the Fermi level rises through the gap, the defect's charge goes from +1 to 0, then −1. (+1/0) lies 3.88 eV above the valence-band top and 0.38 eV below the conduction-band bottom. (0/−1) lies 3.93 eV above the valence-band top and 0.33 eV below the conduction-band bottom.", "Counting from the valence-band top, the study from r²SCAN's energies, in the same gap, has (+1/0) at 3.82 eV. That study's energy at a charge of 0 isn't plain r²SCAN's, whose self-interaction tends to spread a carrier. The trapped electron's energy is taken from its orbital, as calculated in the same structure without that carrier. Not all of that study's levels are settled.", "At a charge of +1, it has 5 O at 1.76 to 2.00 Å, where Nb had 5 O at 1.80 to 2.09 Å. At a charge of 0, with one unpaired electron and 60% of the atoms' spin on one Nb and one W, it has 5 O at 1.76 to 1.98 Å, where Nb had 5 O at 1.80 to 2.09 Å. At a charge of −1, with two unpaired electrons and 59% of the atoms' spin on two Nb and one W, it has 6 O at 1.81 to 2.12 Å, where Nb had 5 O at 1.80 to 2.09 Å.", "At a charge of −1, HSE06 leaves a force of 1.0 eV/Å, net of any in the perfect cell, on an atom, so that state might gain up to some tenths of an eV by relaxing. With self-interaction taken out, the study in r²SCAN traps an electron 0.44 eV from the conduction-band bottom, at a charge of 0. Methods can differ by half an eV or more on such a carrier, even on one structure.", "Where W has a partly filled d or f shell, its levels are less sure, since its structures and spins come from semilocal functionals, and a hybrid too can misplace such a shell. At a charge of −1 the extra electrons spread widely from each of the search's usual starting structures that settled in PBEsol, whose conduction band lies too low. A DX centre isn't ruled out.", "No starting structure put a second electron into the first one's distortion, so a state with two may lie lower than any here, which would deepen its level or add one.", "The charge 0 is stable by only 0.03 eV, which is within this method's error, so it may not be stable at all. In such a compound of Nb, HSE06's gap may be too wide as well as too narrow, and the levels' depths err with it."], "on_the_method": {"known_error": "Twenty donors' levels were 0.13 eV from measured ones on average, but the eight deeper than 0.1 eV were 0.3 off and the worst 1.2."}}, "run_times": {"this_property": ["Our DFT code, r²SCAN single point (22 atoms, 40 k-points): 19 s on 4 vCPUs (AMD EPYC).", "Our DFT code, HSE06 single point (22 atoms, 36 k-points): 82 s on 16 vCPUs (AMD EPYC).", "Our DFT code, r²SCAN single point with band energies (22 atoms, 100 k-points, bands at 4 k-points): 35 s on 4 vCPUs (AMD EPYC).", "Our DFT code, r²SCAN DFPT Γ-point phonons, permittivity and Born charges with their ground state (22 atoms, 40 k-points, further k-points of its own for the field's response): 1.8 min on 16 vCPUs (AMD EPYC).", "Our DFT code, r²SCAN DFPT Γ-point phonons with their ground state (22 atoms, 120 k-points): 3.3 min on 16 vCPUs (AMD EPYC).", "pydefect, finite-size charge corrections, 32 runs: 2 to 5 s each on 4 vCPUs, summing to 1.8 min.", "Its runs, timed or not, include those on the perfect crystal, and the semilocal search for the defect's structures."]}}